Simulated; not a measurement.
{"material": "NaNbO₃/K₀.₅Ag₀.₅TaO₃ on SrTiO₃(001)", "family": "junctions of perovskite oxides", "design": {"substrate": "SrTiO3", "face": "001", "first": "NaNbO3", "second": "K0.5Ag0.5TaO3"}, "junction": "NaNbO₃/K₀.₅Ag₀.₅TaO₃ on SrTiO₃(001)", "structure": "perovskite", "substrate": "SrTiO₃", "face": "(001)", "method": {"program": "dft", "version": "0.2.0 for most permittivities and relaxations of superlattices", "settings": "PAW at 520 eV. Each layer is relaxed in r²SCAN as a strained bulk crystal. Its band edges are those of a dielectric-dependent hybrid, which is PBE0 with its share of exact exchange set once to the inverse of the layer's electronic permittivity in r²SCAN. r²SCAN adds the shifts from a finer k-mesh and from spin–orbit coupling. The potentials at the atoms of an r²SCAN superlattice line up the two layers, whose middles are held while the interfaces relax, and the barriers are the mean of its two interfaces'."}, "check_against_measurements": {"summary": "The barrier for holes was compared with five measured junctions (Schafranek et al., 2011; Treske et al., 2015; Baniecki et al., 2017; Kim et al., 2019; Hoffmann et al., 2026), which are too few for a verdict. Two of the five are photoemission values that their authors think 0.3 and 0.4 eV too small, and two more junctions were left out since laboratories disagree. Its mean error was 0.58 eV in a value, more than the measured values' mean size of 0.34 eV, and 0.43 eV in a change between two junctions, which beats predicting no change (0.73 eV) only through one of the five. Two barriers calculated as 1.1 eV were measured as 0.16 and 0.30 eV, and one calculated as −0.54 eV as 0.15 eV. HSE06, which hadn't been chosen beforehand, did better on the same five, with 0.37 eV in a value and 0.16 eV in a change. The barrier for electrons did worse than predicting no change, with a mean error of 1.2 eV on six junctions, whose values were derived from valence offsets and gaps, or from tunnelling fits that their authors call underestimates (Kim et al., 2017 and 2019; Cho et al., 2021). Alloys and the gaps are unchecked.", "properties": {"barrier for holes": {"bar": "missed, with too few cases, an error in a change of 0.43 eV, against a bar of 0.35 and 0.73 for predicting no change, and an error in a value of 0.58 eV, against a bar of 0.17", "least_change_taken_as_resolved": "0.75 eV"}}, "failed": {"barrier for electrons": "an error in a change of 0.83 eV, against a bar of 0.13 and 0.27 for predicting no change"}}, "warnings": "An alloy is one small ordered cell, the interfaces are undoped, and the atoms don't vibrate. Whether a layer could be grown, or would relax its strain, separate or take another structure, is untested. Each bulk layer keeps a centre of inversion, so a ferroelectric is calculated unpolarised. The superlattice's free planes can polarise. In five junctions with a titanate, barring their moves in the plane changed the r²SCAN line-up by up to 0.05 eV. Relaxed in the DFT code's r²SCAN, eleven alloys' lattice constants lay from 0.1% below to 0.8% above the interpolated ones, so an alloy's strains can be out by that much. Two B cations in equal amounts are in rock-salt order, whose gap may be far from a random alloy's. The layers share an AO plane at one interface and a BO₂ plane at the other, and the barriers are the mean of the two. Those planes leave no charge even where the cations' valences differ, so any electron gas is left out.", "definitions": "The barrier for electrons is the second layer's conduction edge less the first's, and that for holes is the first's valence edge less the second's. Of the four methods, the last is the result, and the only one that the check against measurements speaks of. The substrate only sets the lattice in the plane. Strain is positive under tension, against a lattice that in an alloy is interpolated linearly between calculated ones.", "barriers_from_the_first_layer_into_the_second_eV": {"r²SCAN": {"electrons": 0.45, "holes": -0.478}, "HSE06": {"electrons": 0.499, "holes": -0.369}, "dielectric-dependent hybrid": {"electrons": 0.515, "holes": -0.352}, "that hybrid with spin–orbit coupling": {"electrons": 0.406, "holes": -0.391}}, "calculated_alignment": "staggered (type II)", "layers": [{"material": "NaNbO₃", "is_an_ordered_model_of_an_alloy": false, "strains_along_the_cell_vectors_in_the_plane_percent": [0.58, 0.58], "principal_strains_in_the_plane_percent": [0.58, 0.58], "strain_along_the_growth_percent": -0.08, "mean_bonds_A": {"Nb–O": 1.987}, "mean_B_O_B_angles_degrees": {"in the plane": 157.9, "across the plane": 157.0}, "electronic_permittivity_r2scan": 5.57, "share_of_exact_exchange": 0.179, "orbitals_of_the_edges_r2scan": {"valence": {"O 2p": 0.995}, "conduction": {"O 2p": 0.017, "Nb 4d": 0.983}}, "gap_eV": {"r²SCAN": 2.445, "HSE06": 3.356, "dielectric-dependent hybrid": 3.496, "that hybrid with spin–orbit coupling": 3.481}, "structure_before_relaxing_A": {"symbols": ["O", "O", "O", "O", "O", "O", "O", "O", "O", "O", "O", "O", "Nb", "Nb", "Nb", "Nb", "Na", "Na", "Na", "Na"], "cell": [[5.524, 0.0, 0.0], [0.0, 5.524, 0.0], [0.0, 0.0, 7.739973]], "positions": [[1.2429, 1.5191, -0.193496], [4.0049, 1.2429, 0.193496], [1.5191, 4.2811, -0.193496], [4.2811, 4.0049, 0.193496], [0.276205, 0.0, 1.934993], [2.485795, 2.762, 1.934993], [1.2429, 1.5191, 4.063482], [4.0049, 1.2429, 3.67649], [1.5191, 4.2811, 4.063482], [4.2811, 4.0049, 3.67649], [-0.276205, 0.0, 5.804979], [3.038205, 2.762, 5.804979], [0.0, 0.0, 0.0], [2.762, 2.762, 0.0], [0.0, 0.0, 3.869986], [2.762, 2.762, 3.869986], [2.762, 0.0, 1.934993], [0.0, 2.762, 1.934993], [2.762, 0.0, 5.804979], [0.0, 2.762, 5.804979]]}, "structure_after_relaxing_A": {"symbols": ["O", "O", "O", "O", "O", "O", "O", "O", "O", "O", "O", "O", "Nb", "Nb", "Nb", "Nb", "Na", "Na", "Na", "Na"], "cell": [[5.524, 0.0, 0.0], [0.0, 5.524, 0.0], [0.0, 0.0, 7.760897]], "positions": [[1.195829, 1.563881, 7.481684], [3.957829, 1.198119, 0.279214], [1.566171, 4.325881, 7.481684], [4.328171, 3.960119, 0.279214], [0.389009, 0.071284, 1.940224], [2.372991, 2.833284, 1.940224], [1.195829, 1.563881, 4.159662], [3.957829, 1.198119, 3.601235], [1.566171, 4.325881, 4.159662], [4.328171, 3.960119, 3.601235], [5.134991, -0.071284, 5.820673], [3.151009, 2.690716, 5.820673], [0.0, 0.0, 0.0], [2.762, 2.762, 0.0], [0.0, 0.0, 3.880449], [2.762, 2.762, 3.880449], [2.787286, -0.127807, 1.940224], [-0.025286, 2.634193, 1.940224], [2.736714, 0.127807, 5.820673], [0.025286, 2.889807, 5.820673]]}}, {"material": "K₀.₅Ag₀.₅TaO₃", "is_an_ordered_model_of_an_alloy": true, "strains_along_the_cell_vectors_in_the_plane_percent": [-1.32, -1.32], "principal_strains_in_the_plane_percent": [-1.32, -1.32], "strain_along_the_growth_percent": 0.89, "mean_bonds_A": {"Ta–O": 1.978}, "mean_B_O_B_angles_degrees": {"in the plane": 167.6, "across the plane": 170.4}, "electronic_permittivity_r2scan": 5.35, "share_of_exact_exchange": 0.187, "orbitals_of_the_edges_r2scan": {"valence": {"O 2p": 0.479, "Ag 4d": 0.52}, "conduction": {"O 2p": 0.009, "Ta 5d": 0.967, "Ag 4d": 0.023}}, "gap_eV": {"r²SCAN": 2.417, "HSE06": 3.485, "dielectric-dependent hybrid": 3.659, "that hybrid with spin–orbit coupling": 3.496}, "structure_before_relaxing_A": {"symbols": ["O", "O", "O", "O", "O", "O", "O", "O", "O", "O", "O", "O", "Ta", "Ta", "Ta", "Ta", "K", "Ag", "K", "Ag"], "cell": [[5.524, 0.0, 0.0], [0.0, 5.524, 0.0], [0.0, 0.0, 7.980465]], "positions": [[1.2429, 1.5191, -0.199506], [4.0049, 1.2429, 0.199506], [1.5191, 4.2811, -0.199506], [4.2811, 4.0049, 0.199506], [0.276208, 0.0, 1.995116], [2.485792, 2.762, 1.995116], [1.2429, 1.5191, 4.189738], [4.0049, 1.2429, 3.790727], [1.5191, 4.2811, 4.189738], [4.2811, 4.0049, 3.790727], [-0.276208, 0.0, 5.985349], [3.038208, 2.762, 5.985349], [0.0, 0.0, 0.0], [2.762, 2.762, 0.0], [0.0, 0.0, 3.990232], [2.762, 2.762, 3.990232], [2.762, 0.0, 1.995116], [0.0, 2.762, 1.995116], [2.762, 0.0, 5.985349], [0.0, 2.762, 5.985349]]}, "structure_after_relaxing_A": {"symbols": ["O", "O", "O", "O", "O", "O", "O", "O", "O", "O", "O", "O", "Ta", "Ta", "Ta", "Ta", "K", "Ag", "K", "Ag"], "cell": [[5.524, 0.0, 0.0], [0.0, 5.524, 0.0], [0.0, 0.0, 7.987172]], "positions": [[1.25953, 1.502472, 7.810759], [4.018122, 1.256121, 0.000107], [1.505878, 4.267879, 7.987065], [4.26447, 4.021528, 0.176414], [0.088741, 0.142979, 1.996793], [2.618862, 2.673316, 1.996793], [1.25953, 1.502472, 4.17], [4.018122, 1.256121, 3.993479], [1.505878, 4.267879, 3.993693], [4.26447, 4.021528, 3.817173], [5.435259, -0.142979, 5.990379], [2.905138, 2.850684, 5.990379], [0.0, 0.0, -0.0], [2.762, 2.762, -0.0], [0.0, 0.0, 3.993586], [2.762, 2.762, 3.993586], [2.783319, -0.021387, 1.996793], [0.015, 2.747021, 1.996793], [2.740681, 0.021387, 5.990379], [-0.015, 2.776979, 5.990379]]}}], "superlattice": {"thicknesses_A": {"K₀.₅Ag₀.₅TaO₃": 22.0, "NaNbO₃": 25.2}, "atoms_held": [1, 3, 6, 8, 11, 14, 17, 20, 23, 26, 29, 31, 34, 36, 39, 42, 45, 48, 51, 53, 56, 59, 63, 66, 70, 73, 76, 79, 82, 85, 89, 92, 95, 98, 102, 105, 108, 111, 115, 118], "structure_before_relaxing_A": {"symbols": ["O", "O", "O", "O", "O", "O", "O", "O", "O", "O", "O", "O", "O", "O", "O", "O", "O", "O", "O", "O", "O", "O", "O", "O", "O", "O", "O", "O", "O", "O", "O", "O", "O", "Ta", "Ta", "Ta", "Ta", "Ta", "Ta", "Ta", "Ta", "Ta", "Ta", "Ta", "K", "K", "K", "Ag", "Ag", "Ag", "K", "K", "Ag", "Ag", "Ag", "O", "O", "O", "O", "O", "O", "O", "O", "O", "O", "O", "O", "O", "O", "O", "O", "O", "O", "O", "O", "O", "O", "O", "O", "O", "O", "O", "O", "O", "O", "O", "O", "O", "O", "O", "O", "O", "O", "O", "Nb", "Nb", "Nb", "Nb", "Nb", "Nb", "Nb", "Nb", "Nb", "Nb", "Nb", "Nb", "Nb", "Na", "Na", "Na", "Na", "Na", "Na", "Na", "Na", "Na", "Na", "Na", "Na", "Na"], "cell": [[5.524, 0.0, 0.0], [0.0, 5.524, 0.0], [0.0, 0.0, 47.187638]], "positions": [[1.25953, 1.502472, 47.011225], [1.25953, 1.502472, 7.810759], [1.25953, 1.502472, 15.797931], [4.018122, 1.256121, 7.987279], [4.018122, 1.256121, 15.974451], [1.505878, 4.267879, 47.187531], [1.505878, 4.267879, 7.987065], [1.505878, 4.267879, 15.974237], [4.26447, 4.021528, 8.163586], [4.26447, 4.021528, 16.150758], [0.088741, 0.142979, 1.996793], [0.088741, 0.142979, 9.983965], [0.088741, 0.142979, 17.971137], [2.618862, 2.673316, 1.996793], [2.618862, 2.673316, 9.983965], [2.618862, 2.673316, 17.971137], [1.25953, 1.502472, 4.17], [1.25953, 1.502472, 12.157172], [1.25953, 1.502472, 20.144344], [4.018122, 1.256121, 3.993479], [4.018122, 1.256121, 11.980651], [4.018122, 1.256121, 19.967823], [1.505878, 4.267879, 3.993693], [1.505878, 4.267879, 11.980865], [1.505878, 4.267879, 19.968037], [4.26447, 4.021528, 3.817173], [4.26447, 4.021528, 11.804345], [4.26447, 4.021528, 19.791517], [5.435259, 5.381021, 5.990379], [5.435259, 5.381021, 13.977551], [2.905138, 2.850684, 5.990379], [2.905138, 2.850684, 13.977551], [2.905138, 2.850684, 21.964723], [0.0, 0.0, -0.0], [0.0, 0.0, 7.987172], [0.0, 0.0, 15.974344], [2.762, 2.762, 7.987172], [2.762, 2.762, 15.974344], [0.0, 0.0, 3.993586], [0.0, 0.0, 11.980758], [0.0, 0.0, 19.96793], [2.762, 2.762, 3.993586], [2.762, 2.762, 11.980758], [2.762, 2.762, 19.96793], [2.783319, 5.502613, 1.996793], [2.783319, 5.502613, 9.983965], [2.783319, 5.502613, 17.971137], [0.015, 2.747021, 1.996793], [0.015, 2.747021, 9.983965], [0.015, 2.747021, 17.971137], [2.740681, 0.021387, 5.990379], [2.740681, 0.021387, 13.977551], [5.509, 2.776979, 5.990379], [5.509, 2.776979, 13.977551], [5.509, 2.776979, 21.964723], [1.195829, 1.563881, 23.625734], [1.195829, 1.563881, 31.386631], [1.195829, 1.563881, 39.147528], [3.957829, 1.198119, 24.184161], [3.957829, 1.198119, 31.945058], [3.957829, 1.198119, 39.705955], [3.957829, 1.198119, 0.279214], [1.566171, 4.325881, 23.625734], [1.566171, 4.325881, 31.386631], [1.566171, 4.325881, 39.147528], [4.328171, 3.960119, 24.184161], [4.328171, 3.960119, 31.945058], [4.328171, 3.960119, 39.705955], [4.328171, 3.960119, 0.279214], [0.389009, 0.071284, 25.845171], [0.389009, 0.071284, 33.606068], [0.389009, 0.071284, 41.366965], [2.372991, 2.833284, 25.845171], [2.372991, 2.833284, 33.606068], [2.372991, 2.833284, 41.366965], [1.195829, 1.563881, 28.064609], [1.195829, 1.563881, 35.825506], [1.195829, 1.563881, 43.586403], [3.957829, 1.198119, 27.506182], [3.957829, 1.198119, 35.267079], [3.957829, 1.198119, 43.027976], [1.566171, 4.325881, 28.064609], [1.566171, 4.325881, 35.825506], [1.566171, 4.325881, 43.586403], [4.328171, 3.960119, 27.506182], [4.328171, 3.960119, 35.267079], [4.328171, 3.960119, 43.027976], [5.134991, 5.452716, 21.964723], [5.134991, 5.452716, 29.72562], [5.134991, 5.452716, 37.486517], [5.134991, 5.452716, 45.247414], [3.151009, 2.690716, 29.72562], [3.151009, 2.690716, 37.486517], [3.151009, 2.690716, 45.247414], [0.0, 0.0, 23.904947], [0.0, 0.0, 31.665844], [0.0, 0.0, 39.426741], [2.762, 2.762, 23.904947], [2.762, 2.762, 31.665844], [2.762, 2.762, 39.426741], [2.762, 2.762, -0.0], [0.0, 0.0, 27.785396], [0.0, 0.0, 35.546293], [0.0, 0.0, 43.30719], [2.762, 2.762, 27.785396], [2.762, 2.762, 35.546293], [2.762, 2.762, 43.30719], [2.787286, 5.396193, 25.845171], [2.787286, 5.396193, 33.606068], [2.787286, 5.396193, 41.366965], [5.498714, 2.634193, 25.845171], [5.498714, 2.634193, 33.606068], [5.498714, 2.634193, 41.366965], [2.736714, 0.127807, 21.964723], [2.736714, 0.127807, 29.72562], [2.736714, 0.127807, 37.486517], [2.736714, 0.127807, 45.247414], [0.025286, 2.889807, 29.72562], [0.025286, 2.889807, 37.486517], [0.025286, 2.889807, 45.247414]]}, "structure_after_relaxing_A": {"symbols": ["O", "O", "O", "O", "O", "O", "O", "O", "O", "O", "O", "O", "O", "O", "O", "O", "O", "O", "O", "O", "O", "O", "O", "O", "O", "O", "O", "O", "O", "O", "O", "O", "O", "Ta", "Ta", "Ta", "Ta", "Ta", "Ta", "Ta", "Ta", "Ta", "Ta", "Ta", "K", "K", "K", "Ag", "Ag", "Ag", "K", "K", "Ag", "Ag", "Ag", "O", "O", "O", "O", "O", "O", "O", "O", "O", "O", "O", "O", "O", "O", "O", "O", "O", "O", "O", "O", "O", "O", "O", "O", "O", "O", "O", "O", "O", "O", "O", "O", "O", "O", "O", "O", "O", "O", "O", "Nb", "Nb", "Nb", "Nb", "Nb", "Nb", "Nb", "Nb", "Nb", "Nb", "Nb", "Nb", "Nb", "Na", "Na", "Na", "Na", "Na", "Na", "Na", "Na", "Na", "Na", "Na", "Na", "Na"], "cell": [[5.524, 0.0, 0.0], [0.0, 5.524, 0.0], [0.0, 0.0, 47.187638]], "positions": [[1.249544, 1.499086, 46.938071], [1.25953, 1.502472, 7.810759], [1.256014, 1.504876, 15.779458], [4.018122, 1.256121, 7.987279], [4.017327, 1.260913, 15.989537], [1.565631, 4.286229, 47.050876], [1.505878, 4.267879, 7.987065], [1.502109, 4.268702, 15.969334], [4.26447, 4.021528, 8.163586], [4.254874, 4.029383, 16.1574], [0.124213, 0.149474, 2.000676], [0.088741, 0.142979, 9.983965], [0.118397, 0.156343, 17.974172], [2.559945, 2.672795, 2.004939], [2.618862, 2.673316, 9.983965], [2.572778, 2.673407, 17.975515], [1.251644, 1.505773, 4.200249], [1.25953, 1.502472, 12.157172], [1.254182, 1.510428, 20.195247], [4.014095, 1.25801, 3.976597], [4.018122, 1.256121, 11.980651], [3.972932, 1.186514, 19.972128], [1.502076, 4.270548, 4.008077], [1.505878, 4.267879, 11.980865], [1.583685, 4.32048, 20.080303], [4.253886, 4.027838, 3.810503], [4.26447, 4.021528, 11.804345], [4.340995, 3.948419, 19.691778], [5.425653, 5.378758, 5.992094], [5.435259, 5.381021, 13.977551], [2.912341, 2.850527, 5.992784], [2.905138, 2.850684, 13.977551], [3.045744, 2.877284, 21.933796], [0.012583, 0.034454, 0.004369], [0.0, 0.0, 7.987172], [0.004015, -0.003394, 15.976967], [2.762, 2.762, 7.987172], [2.760673, 2.758018, 15.974289], [0.00353, -0.002114, 3.998834], [0.0, 0.0, 11.980758], [0.002676, -0.025971, 19.971684], [2.761115, 2.758908, 3.99742], [2.762, 2.762, 11.980758], [2.774693, 2.741787, 19.970031], [2.78809, 5.489489, 1.995807], [2.783319, 5.502613, 9.983965], [2.788494, 5.48602, 17.972772], [0.04221, 2.73981, 2.018136], [0.015, 2.747021, 9.983965], [0.024856, 2.723045, 17.956581], [2.74145, 0.021965, 5.992345], [2.740681, 0.021387, 13.977551], [5.506457, 2.778522, 5.995308], [5.509, 2.776979, 13.977551], [5.488472, 2.762522, 21.913233], [1.159205, 1.632128, 23.617495], [1.195829, 1.563881, 31.386631], [1.166288, 1.567758, 39.129554], [3.925563, 1.18454, 24.057599], [3.957829, 1.198119, 31.945058], [3.913448, 1.139315, 39.685169], [3.964808, 1.168352, 0.002827], [1.66326, 4.432747, 23.766757], [1.566171, 4.325881, 31.386631], [1.588706, 4.324723, 39.171037], [4.369222, 3.956655, 24.221781], [4.328171, 3.960119, 31.945058], [4.362806, 3.907214, 39.710933], [4.366562, 3.913826, 0.273992], [0.338573, 0.147274, 25.841544], [0.389009, 0.071284, 33.606068], [0.363332, 0.134896, 41.363597], [2.40824, 2.766657, 25.837785], [2.372991, 2.833284, 33.606068], [2.397652, 2.787674, 41.366601], [1.145689, 1.583017, 28.083541], [1.195829, 1.563881, 35.825506], [1.160921, 1.630557, 43.609984], [3.896387, 1.128652, 27.542954], [3.957829, 1.198119, 35.267079], [3.934732, 1.186252, 43.129102], [1.598632, 4.338786, 28.021567], [1.566171, 4.325881, 35.825506], [1.649154, 4.410054, 43.477108], [4.368117, 3.900459, 27.493662], [4.328171, 3.960119, 35.267079], [4.386326, 3.943179, 43.001655], [5.270314, 5.358809, 21.934343], [5.141224, 5.414886, 29.725936], [5.134991, 5.452716, 37.486517], [5.249243, 5.345032, 45.251263], [3.144342, 2.683167, 29.722055], [3.151009, 2.690716, 37.486517], [3.084361, 2.856144, 45.247381], [0.0349, -0.144659, 23.905361], [0.0, 0.0, 31.665844], [-0.018897, 0.122826, 39.419783], [2.736958, 2.647047, 23.891676], [2.762, 2.762, 31.665844], [2.795693, 2.874666, 39.425477], [2.801054, 2.787617, 0.008611], [-0.025706, 0.135675, 27.791339], [0.0, 0.0, 35.546293], [0.025987, -0.137659, 43.29366], [2.79906, 2.886509, 27.782202], [2.762, 2.762, 35.546293], [2.719616, 2.644021, 43.3106], [2.768467, 5.416634, 25.805357], [2.787286, 5.396193, 33.606068], [2.775172, 5.398251, 41.403556], [5.534277, 2.621734, 25.822775], [5.498714, 2.634193, 33.606068], [5.52017, 2.613251, 41.384482], [2.795973, -0.032945, 21.918714], [2.724893, 0.187193, 29.714046], [2.736714, 0.127807, 37.486517], [2.792307, 0.00749, 45.264861], [0.037824, 2.955692, 29.730443], [0.025286, 2.889807, 37.486517], [-0.026229, 2.814412, 45.311004]]}}, "run_times": ["r²SCAN relaxation of a strained layer in the DFT code, 4 runs (20 atoms): 43 to 98 s each on 16 vCPUs (AMD EPYC, Intel Xeon).", "r²SCAN bands and permittivity of a strained layer in the DFT code, 2 runs (20 atoms): 47 to 114 s each on 16 vCPUs (AMD EPYC).", "r²SCAN, HSE06, dielectric-dependent hybrid and spin–orbit levels of a strained layer in the DFT code, 2 runs (20 atoms): 86 to 95 s each on 16 vCPUs (AMD EPYC).", "r²SCAN relaxation of the superlattice (120 atoms): 450 s on 16 vCPUs (Intel Xeon)."]}